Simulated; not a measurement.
{"formula": "MnCo2", "space_group": "P-3m1", "property": "shifts of the vibrations at Γ with pressure", "method": {"name": "harmonic modes at Γ, from force constants by displacements in r²SCAN, in cells with 2% less and more volume, with the shape and atoms relaxed, in the same magnetic order", "program": "The DFT code, with our own scripts for the modes and their slopes", "known_error": "In our only test on a metal, Sb, the slope was nearly twice the measured one, while in 14 insulators without moments, half of 62 measured slopes, all under 10 cm⁻¹ per GPa, were met within 0.4."}, "notes": ["A Grüneisen parameter is −d ln ν/d ln V, and a slope is that times the frequency over the bulk modulus, both at zero pressure and 0 K.", "In our tests on 20 non-magnetic metals in r²SCAN, 1.5 times the k-points along each axis changed the highest line's Grüneisen parameter by 3% or less in 18, and by 10 and 14% in the other two.", "In our tests, two codes' Grüneisen parameters differed by up to 0.15 for lines above 170 cm⁻¹, and mostly by up to 0.4 for those from 90 to 150, and none under 90 was compared.", "The k-points can move a metal's low modes far: in our tests a denser mesh raised one by half in one metal, and made a large imaginary one real in another.", "The remaining notes are on the crystal's structure and ground state.", "r²SCAN puts the magnetic metals Cr, Fe and Co too low in energy beside many of their compounds, so one that has been made can seem unstable, most of all where that element is among its competing phases.", "r²SCAN can give a metal moments that are too large, or that the real one lacks, and can choose the wrong order.", "r²SCAN's large moments on Mn made several metals' volumes over 5% too large in our tests."], "caution": "Some of these results are doubtful; see the notes after them.", "values": {"highest_mode_slope_cm-1_per_GPa": 3.1, "highest_mode_gruneisen_parameter": 1.85, "least_gruneisen_parameter_of_modes_from_50_cm-1": 1.68, "modes": [{"frequency_cm-1": 198, "symmetry": "A2u", "allowed_in": "infrared", "gruneisen_parameter": 1.68, "slope_cm-1_per_GPa": 2.1, "kinetic_energy_and_motion": "Mn 68%, Co 32%"}, {"frequency_cm-1": 199, "symmetry": "A1g", "allowed_in": "Raman", "gruneisen_parameter": 1.98, "slope_cm-1_per_GPa": 2.4, "kinetic_energy_and_motion": "Co 100%"}, {"frequency_cm-1": 245, "symmetry": "Eg", "allowed_in": "Raman", "gruneisen_parameter": 1.94, "slope_cm-1_per_GPa": 3.0, "kinetic_energy_and_motion": "Co 100%"}, {"frequency_cm-1": 270, "symmetry": "Eu", "allowed_in": "infrared", "gruneisen_parameter": 1.85, "slope_cm-1_per_GPa": 3.1, "kinetic_energy_and_motion": "Mn 68%, Co 32%"}], "bulk_modulus_GPa": 161, "percent_change_of_axes_for_1_percent_of_volume": {"a": 0.32, "c": 0.35}}, "structure": {"cell": {"a": 4.022, "c": 2.535}, "sites": [["Mn", "1a", 0, 0, 0], ["Co", "2d", "1/3", "2/3", 0.3563]], "relaxed_in": "r²SCAN", "starting_structure": "a calculated one from the Alexandria database"}, "ground_state": {"method": "r²SCAN", "program": "dft", "energy_above_hull_meV_per_atom": 108, "magnetic_order": "ferromagnetic"}, "notes_on_the_results": {"notes": ["If it's really a metal, free electrons largely hide the infrared lines.", "A separate calculation of its harmonic spectrum, by frozen waves, found no imaginary mode at its own wavevectors.", "The remaining notes are on the crystal's structure and ground state.", "The crystal lies 108 meV per atom above another structure of this formula, one from our own calculations in space group Cmmm."]}, "run_times": {"this_property": ["r²SCAN relaxation in a fixed cell, 5 runs (3 atoms, 6,561 k-points, spin-polarised): from 13 s (1 step) to 25 s (3 steps) on 16 vCPUs (AMD EPYC), summing to 98 s.", "r²SCAN finite-difference Γ-point phonons with their ground state, 3 runs (3 atoms, 6,561 k-points, spin-polarised): 2.1 to 4.4 min each on 16 vCPUs, summing to 9.3 min.", "Together these used 2.9 vCPU-hours."]}}